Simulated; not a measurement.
{"formula": "La3CuAg2In3", "space_group": "P-62m", "property": "Bader charges", "method": {"name": "r²SCAN, with Bader's analysis of the density", "program": "our DFT code", "known_error": "In our tests on over 100 crystals, our DFT code's and VASP's mean charges of an element differed by 0.01 e in the median, and by about 0.3 e at most, in perchlorates, where our DFT code's match a calculation with all the electrons."}, "notes": ["A Bader charge is not an oxidation state: in a salt it's usually smaller, and in an alloy it also counts how the atoms share the space.", "Our own script averages the atoms' charges, and gives any maximum of the density on a bond between two like atoms of a non-metal or metalloid to those atoms.", "Electrons between the atoms, as in an electride, count as an atom's unless the density has a maximum there."], "values": {"mean_charges_e": {"La": 1.39, "Cu": -0.66, "Ag": -1.09, "In": -0.44}, "mean_basin_volumes_Å3": {"La": 24.2, "Cu": 18.9, "Ag": 27.0, "In": 27.0}}, "structure": {"cell": {"a": 7.774, "c": 4.326}, "sites": [["La", "3f", 0.4074, 0, 0], ["Cu", "1a", 0, 0, 0], ["Ag", "2d", "1/3", "2/3", 0.5], ["In", "3g", 0.7653, 0, 0.5]], "relaxed_in": "r²SCAN", "starting_structure": "a calculated one from the Open Quantum Materials Database"}, "ground_state": {"method": "r²SCAN", "program": "our DFT code", "energy_above_hull_meV_per_atom": 15, "magnetic_order": "none"}, "run_times": {"this_property": ["Our DFT code, r²SCAN single point with Bader charges (9 atoms, 588 k-points, spin-polarised): 90 s on 16 vCPUs (AMD EPYC)."]}}